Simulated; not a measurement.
{"formula": "EuTiF6", "space_group": "Fm-3m", "property": "effective masses", "method": {"name": "r²SCAN without spin–orbit coupling or phonons, as the bare bands' conductivity masses, averaged over each edge's carriers at 300 K", "program": "The DFT code and BoltzTraP2 26.3.1", "known_error": "We have no test on magnets or on bands as narrow as its holes', whose masses depend strongly on the functional, and whose real carriers often hop as small polarons."}, "notes": ["The distance to the next band is the least at one k-point, among the states within 0.1 eV of the edge.", "A density-of-states mass is that of one band with both spins which would hold as many carriers.", "Spin–orbit coupling on its heavy atoms can change the masses markedly.", "The moments are held in their order, which a real crystal may have lost at 300 K. Another order, even of nearly the same energy, can halve or double a heavy mass.", "Values are capped at 50 mₑ. A heavier mass is only rough, and the interpolation's noise can make it far too light.", "r²SCAN puts europium's filled 4f states too high, so the holes here may be theirs where a real crystal's aren't.", "The remaining notes are on the crystal's structure and ground state.", "r²SCAN can make the volume of a compound of divalent Eu 5% too small.", "r²SCAN puts europium's filled 4f states too high, so the real gap may be much wider than r²SCAN's.", "r²SCAN can choose the wrong magnetic order, or give one to a crystal that really has none."], "caution": "Some of these results are doubtful; see the notes after them.", "values": {"electron_mass_mₑ": 2.9, "electron_density_of_states_mass_mₑ": 8.0, "effective_density_of_conduction_states_at_300_K_per_cm3": 5.7e+20, "conduction_bottom_at": "Γ", "distance_to_the_next_conduction_band_of_its_spin_eV": 0.0, "distance_to_the_conduction_bottom_of_the_other_spin_eV": 0.47, "hole_mass_mₑ": "over 50", "hole_density_of_states_mass_mₑ": 42, "effective_density_of_valence_states_at_300_K_per_cm3": 6.9e+21, "valence_top_at": "Γ", "distance_to_the_next_valence_band_of_its_spin_eV": 0.0, "distance_to_the_valence_top_of_the_other_spin_eV": "over 3"}, "structure": {"cell": {"a": 8.5}, "sites": [["Eu", "4a", 0, 0, 0], ["Ti", "4b", 0.5, 0.5, 0.5], ["F", "24e", 0.2772, 0, 0]], "relaxed_in": "r²SCAN", "starting_structure": "a calculated one, made by putting other elements into a structure from the Materials Project or the Crystallography Open Database and relaxing it with the learned potential PET-OMat"}, "ground_state": {"method": "r²SCAN", "program": "dft", "energy_above_hull_meV_per_atom": 6, "magnetic_order": "ferromagnetic"}, "notes_on_the_results": {"notes": ["Three bands of one spin meet at the conduction bottom, to within 5 meV.", "Holes, whose edge lies at Γ: 60 mₑ in all directions. Their density-of-states mass, that of one band with both spins which would hold as many carriers as all their valleys do, is 42.5 mₑ. Three bands of one spin meet at the edge, to within 5 meV. The other spin's edge lies about 5.39 eV lower.", "The gap of these bands, 0.18 eV, is well under HSE06's, 0.82, so their edges may be other states than the real ones, or have other shapes."]}, "run_times": {"this_property": ["r²SCAN single point with band energies, 2 runs (8 atoms, 8×8×8 k-mesh, spin-polarised): 18 s (bands at 1 k-point) and 20 s (bands at 20 k-points) on 4 vCPUs (Intel Xeon).", "r²SCAN single point with band energies, 4 runs (8 atoms, 8×8×8 k-mesh, spin-polarised): from 6 s (bands at 96 k-points) to 15 s (bands at 320 k-points) on 16 vCPUs, summing to 43 s.", "BoltzTraP2, band interpolation and Boltzmann transport (8 atoms, 13 bands, 196 irreducible k-points): 7 s on 4 vCPUs (AMD EPYC).", "Together these used 14 vCPU-minutes."]}}